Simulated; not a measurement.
{"formula": "Rb2KZn2F7", "space_group": "I4/mmm", "property": "refractive index and optical absorption", "method": {"name": "r²SCAN by independent particles, moved to HSE06's gap, without excitons, local fields, phonons or spin–orbit coupling", "program": "dft", "known_error": "In our tests on 54 crystals with direct gaps over 1.2 eV, it missed the refractive index measured below the gap by 3% on average, while Abbe numbers were about a quarter too high, and absorption near the edge was often only half the measured."}, "notes": ["The onsets rest on HSE06's gap, which is too narrow in such halides, and leave out excitons, which lower a real edge and so take back part of that error. In our tests on five, that gap lay from 1.5 eV under the measured edge of absorption to 0.3 above it.", "Coordinates of k are in the reciprocal axes of the conventional cell.", "The remaining notes are on the crystal's structure and ground state.", "The gap of a halide in r²SCAN is typically 25 to 35% too narrow, by our tests."], "values": {"refractive_index_at_long_wavelengths": 1.47, "electronic_permittivity": 2.17, "refractive_index_at_589_nm": 1.48, "birefringence_at_long_wavelengths": 0.0, "birefringence_at_589_nm": 0.0, "abbe_number": 96, "onset_of_direct_absorption_at_1_per_μm_eV": 8.14, "onset_above_band_gap_eV": 1.54, "onset_of_direct_absorption_at_10_per_μm_eV": 8.47, "direct_absorption_at_589_nm_per_μm": 0, "efficiency_of_an_ideal_solar_cell_0.5_μm_thick_by_direct_absorption_percent": 0.0}, "structure": {"cell": {"a": 4.093, "c": 21.748}, "sites": [["Rb", "4e", 0, 0, 0.184], ["K", "2a", 0, 0, 0], ["Zn", "4e", 0, 0, 0.4072], ["F", "2b", 0, 0, 0.5], ["F", "4e", 0, 0, 0.3146], ["F", "8g", 0, 0.5, 0.091]], "relaxed_in": "r²SCAN", "starting_structure": "a calculated one, made by putting other elements into a structure from the Materials Project or the Crystallography Open Database and relaxing it with the learned potential PET-OMat"}, "ground_state": {"method": "r²SCAN", "program": "dft", "energy_above_hull_meV_per_atom": 0, "magnetic_order": "none"}, "notes_on_the_results": {"notes": ["Every transition is moved up by 1.62 eV, which makes the least direct gap 7.92 eV, as in HSE06. The band gap in HSE06 is 6.61 eV, and without phonons nothing is absorbed between the two.", "The transition across r²SCAN's least direct gap, at a point near k = (0.08, 0.01, 0), is forbidden or nearly so: its Kane energy 2|p|²/m is under 0.01 eV. The first transition at that point whose mean Kane energy is 1 eV or more lies 0.27 eV higher.", "The polarisations' onsets lie close together: their spread, from where one reaches 1 per μm to where all do, is 0.04 eV.", "Up to 15 eV, the mean ε₂, smoothed by 0.1 eV, has peaks of 1.3 at 11.4 eV and 1.6 at 13.7 eV."]}, "run_times": {"this_property": ["HSE06 single point with band energies (12 atoms, 25 k-points, bands at 5 k-points): 8 s on 16 vCPUs (Intel Xeon).", "r²SCAN single point with independent-particle optics (12 atoms, 100 k-points, 50-point k-mesh for the optics, 92 bands, k·p interpolation between the k-points): 46 s on 4 vCPUs (Intel Xeon).", "r²SCAN single point with independent-particle optics (12 atoms, 100 k-points, 1 k-point for the optics, 27 empty bands): 15 s on 4 vCPUs (Intel Xeon).", "Together these used 6.2 vCPU-minutes."]}}